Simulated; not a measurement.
{"formula": "Ca(N3)2", "space_group": "Fddd", "property": "Bader charges", "method": {"name": "r²SCAN, with Bader's analysis of the density", "program": "our DFT code", "known_error": "In our tests on over 100 crystals, our DFT code's and VASP's mean charges of an element differed by 0.01 e in the median, and by about 0.3 e at most, in perchlorates, where our DFT code's match a calculation with all the electrons."}, "notes": ["Sites are numbered by element in the order of the structure's list, and are given only where an element's atoms differ by 0.05 e or more.", "A Bader charge is not an oxidation state: in a salt it's usually smaller, and in an alloy it also counts how the atoms share the space.", "Our own script averages the atoms' charges, and gives any maximum of the density on a bond between two like atoms of a non-metal or metalloid to those atoms.", "The remaining notes are on the crystal's structure and ground state.", "r²SCAN makes azides too stable beside N₂. So an azide can seem stable though the real one would release energy by giving off N₂.", "The gap in r²SCAN is typically 20 to 30% too narrow, by our tests."], "caution": "The crystal's structure or ground state is in some doubt; see the notes after the results.", "structure": {"origin_choice": 2, "cell": {"a": 5.91, "b": 11.049, "c": 11.279}, "sites": [["Ca", "8a", 0.125, 0.125, 0.125], ["N", "16g", 0.125, 0.125, 0.4995], ["N", "32h", 0.0262, 0.3067, 0.9985]], "relaxed_in": "r²SCAN", "starting_structure": "a calculated one from the Materials Project"}, "values": {"mean_charges_e": {"Ca": 1.65, "N": -0.27}, "charges_of_unlike_sites_e": {"N1": -0.21, "N2": -0.31}, "mean_basin_volumes_Å3": {"Ca": 12.4, "N": 13.3}}, "ground_state": {"method": "r²SCAN", "program": "our DFT code", "energy_above_hull_meV_per_atom": 86, "magnetic_order": "none"}, "notes_on_the_results": {"notes": ["The remaining notes are on the crystal's structure and ground state.", "Learned potentials relaxed some other structures of this formula and put them higher, and DFT didn't calculate them, so one may still be lower."]}, "run_times": {"this_property": ["Our DFT code, r²SCAN single point with Bader charges (14 atoms, 240 k-points): 25 s on 4 vCPUs (Intel Xeon)."]}}